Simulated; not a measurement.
{"formula": "Na2Cu(SeO4)2", "space_group": "P-1", "property": "magnetic ground state among collinear orders", "method": {"name": "r²SCAN", "program": "dft", "known_error": "On insulators without a U in our tests, it told rightly whether a magnet has a net moment or is an antiferromagnet in 124 of 135, missed measured ordered moments by 0.4 μB on average, and gave an order to 9 of 22 that really have none. Its competing phases and elements may have used any of our builds. Put on one zero, their energies agreed within 0.13 meV per atom in nine of ten, but about one magnetic run in fifty ended in another state."}, "notes": ["The moments are spins alone, and a site's is that within a sphere whose radius is about 0.4 of its atom's shortest bond.", "A label such as O2 counts that element's sites, in the structure's order."], "caution": "Some of these results are doubtful; see the notes after them.", "structure": {"cell": {"a": 4.846, "b": 5.91, "c": 7.144, "alpha": 73.47, "beta": 85.46, "gamma": 71.62}, "sites": [["Na", "2i", 0.2979, 0.2687, 0.3156], ["Cu", "1a", 0, 0, 0], ["Se", "2i", 0.3839, 0.3102, 0.7887], ["O", "2i", 0.2259, 0.6023, 0.6855], ["O", "2i", 0.2328, 0.2115, 0.0036], ["O", "2i", 0.278, 0.7062, 0.1588], ["O", "2i", 0.3771, 0.1311, 0.6541]], "relaxed_in": "r²SCAN", "starting_structure": "a calculated one from the Open Quantum Materials Database"}, "values": {"magnetic_order": "ferromagnetic", "kind_of_order_is_decided_in_this_method": false, "net_moment_μB_per_formula_unit": 1.0, "magnetisation_T": 0.063, "site_moments_μB": {"Cu": 0.69, "O2": 0.06, "O3": 0.07}, "list_of_orders": [{"order": "spins opposed in none of the Cu–Cu pairs at 4.85 Å, all at 5.91 Å and none at 7.14 Å", "energy_meV_per_magnetic_atom": -0.1}, {"order": "spins opposed in none of the Cu–Cu pairs at 4.85 Å, all at 5.91 Å and all at 7.14 Å", "energy_meV_per_magnetic_atom": -0.1}, {"order": "spins opposed in none of the Cu–Cu pairs at 4.85 Å, none at 5.91 Å and all at 7.14 Å", "energy_meV_per_magnetic_atom": 0.0}, {"order": "parallel spins", "energy_meV_per_magnetic_atom": 0}, {"order": "spins opposed in all of the Cu–Cu pairs at 4.85 Å, all at 5.91 Å and none at 7.14 Å", "energy_meV_per_magnetic_atom": 1.0}]}, "ground_state": {"method": "r²SCAN", "program": "dft", "energy_above_hull_meV_per_atom": 0}, "notes_on_the_results": {"notes": ["By their coarse meshes of k-points, the list's energies can be several meV off.", "The magnetic order is undecided, since the lowest states are too close to rank with confidence. One of them has opposed spins and no net moment, and the values are for another.", "No state is clearly lower than this one, of those found from ten collinear starts. The list's distances and energies, per Cu, are from rougher runs with fewer k-points, on the structure relaxed from parallel spins. With the full k-points, and relaxed only where that promised a gain, the best other state lies 0.1 meV per Cu lower. That is so slight that parallel spins are shown by convention. The gap depends on the order: in r²SCAN and on the same k-points, another state, with opposed spins and no net moment, has a gap that is 0.07 eV wider. The list leaves out further states, from +1.1 up.", "Without a U, the gap in r²SCAN of a compound with moments on an open d shell can be several times too narrow."]}}